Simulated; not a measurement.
{"formula": "IrSF", "space_group": "P3m1", "property": "piezoelectric response", "method": {"name": "r²SCAN+rVV10, from the Berry phases and stresses of strained cells, the Born charges and the vibrations at Γ, at 0 K, with the response to a field in r²SCAN", "program": "dft", "known_error": "In our tests of r²SCAN on three crystals like wurtzite, d₃₃ was 2 to 20% from the measured one, and a soft crystal's coefficients, or those whose electrons' and atoms' parts largely cancel, can be much further off."}, "notes": ["The coefficients are the independent ones of one domain, in Voigt's notation, with x along a and y in the plane of a and b. e is for a held strain, and d for a free crystal. Both change sign in the inverted crystal.", "The values leave out spin–orbit coupling.", "The remaining notes are on the crystal's structure and ground state.", "In our tests on compounds of Rh, Ir, Pd, Pt or Au with oxygen or a halogen, the gap in r²SCAN+rVV10 was typically 30 to 50% narrower than HSE06's, which may itself be too wide.", "With spin–orbit coupling a gap in r²SCAN+rVV10 is usually too narrow, so it needn't be nearer the real one than the gap without."], "caution": "Some of these results are doubtful; see the notes after them.", "values": {"largest_longitudinal_e_C_per_m2": 0.19, "largest_longitudinal_d_pC_per_N": 4.0, "largest_shear_d_pC_per_N": 11.7, "size_of_hydrostatic_d_pC_per_N": 3.2, "largest_longitudinal_g_mV_m_per_N": 34.0, "largest_thickness_coupling_k2_percent": 0.6, "largest_shear_thickness_coupling_k2_percent": 1.8, "largest_clamped_film_e31f_C_per_m2": 0.5, "largest_harvesting_figure_GPa": 4.1, "e_C_per_m2": {"e15": 0.28, "e22": 0.19, "e31": -0.48, "e33": -0.1}, "d_pC_per_N": {"d15": 11.7, "d22": 0.1, "d31": -1.6, "d33": 0.1}, "elastic_constants_GPa": {"C11": 229, "C12": 67.9, "C13": 33.4, "C33": 44.7, "C44": 23.2, "C14": -15.0}}, "structure": {"cell": {"a": 3.35, "c": 4.697}, "sites": [["Ir", "1a", 0, 0, 0], ["S", "1b", "1/3", "2/3", 0.241], ["F", "1c", "2/3", "1/3", 0.7481]], "relaxed_in": "r²SCAN+rVV10", "starting_structure": "a calculated one from the Alexandria database"}, "ground_state": {"method": "r²SCAN+rVV10", "program": "dft", "energy_above_hull_meV_per_atom": 23, "magnetic_order": "none"}, "notes_on_the_results": {"notes": ["The longitudinal e is largest in size along (x, y, z) = (0.00, 0.99, 0.11), at +0.19 C/m². Of that, +1.68 comes from the electrons with the atoms held, and −1.49 from the atoms' shifts, to which the vibration at 249 cm⁻¹ (91% F, by kinetic energy) gives −1.11.", "A plate's most nearly longitudinal thickness vibration has a coupling k² of up to 0.6%, with the plate's normal along c. Along it, the static permittivity with the cell held is 4.9, and the stiffness against stretching is 45 GPa. A shear thickness vibration's k² is up to 1.8%, with the normal along (x, y, z) = (0.00, 1.00, 0.02). Its motion is along (x, y, z) = (0.00, −0.08, 1.00), with an e of 0.26 C/m² in size and a stiffness at zero field of 22.0 GPa. The static permittivity along that normal is 18.8.", "In a film that its substrate holds in the plane, the transverse coefficient e₃₁,f, which is the charge on its faces for a stretch in the plane, is up to 0.50 C/m² in size, with the film's normal along (x, y, z) = (0.00, 0.56, 0.83). With that normal, e₃₁,f is −0.50 C/m² for a stretch along (x, y, z) = (1.00, 0.00, 0.00), against −0.34 for one across that. Of the −0.50, −1.10 comes from the electrons with the atoms held, and +0.60 from the atoms' shifts, to which the vibration at 249 cm⁻¹ (91% F, by kinetic energy) gives +0.74. The harvesting figure e₃₁,f²/ε is up to 4.1 GPa, with the normal along (x, y, z) = (0.00, 0.20, 0.98), where e₃₁,f is 0.45 C/m² in size and the film's relative permittivity is 5.5.", "In size, the largest longitudinal d is 4.0 pC/N, along (x, y, z) = (0.00, 0.82, 0.58). The largest voltage coefficient g of a plate with electrodes on its faces, which is d over the free crystal's permittivity, both along its normal, is 34.0 mV m/N, along (x, y, z) = (0.00, 0.68, 0.73). The largest shear coefficient of any cut is 11.7 pC/N in size, with the field along any direction normal to c, and the shear in a plane that contains the field. The hydrostatic coefficient, which is the polarisation that an equal pressure on all sides gives, is 3.2 pC/N in size. For a field along the polar axis, in whichever sense gives the larger result, the least of the three principal strain coefficients is −0.1 pC/N. That is no further from zero than its error of 0.8 pC/N, so its sign isn't settled.", "The electrons' and the atoms' parts largely cancel, so e and the figures that follow from it are rough."]}, "run_times": {"this_property": ["r²SCAN+rVV10 finite-difference Γ-point phonons with their ground state (3 atoms, 384 k-points): 17 s on 4 vCPUs (Intel Xeon).", "r²SCAN DFPT permittivity and Born charges with their ground state (3 atoms, 384 k-points, further k-points of its own for the field's response): 13 s on 4 vCPUs (Intel Xeon).", "r²SCAN+rVV10 single point with Berry-phase polarisation, 5 runs (3 atoms, 384 k-points): 9 to 11 s each on 4 vCPUs (Intel Xeon), summing to 50 s.", "Together these used 5.3 vCPU-minutes."]}}